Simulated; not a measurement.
{"conductor": "W (bcc)", "boundary": "Σ5 (310)[001] symmetric tilt boundary", "disorientation_deg": 36.9, "guest": "F", "series": ["The resistance that guests add to the Σ5 (310)[001] symmetric tilt boundary of W (bcc)", "The resistance that F adds to conductors' grain boundaries"], "method": "Landauer transmission at zero bias between two semi-infinite perfect crystals, from plane-wave PAW DFT in our DFT code, in r²SCAN, PBEsol, LAK (the meta-GGA of Lebeda, Aschebrock and Kümmel) and PBEsol+SOC (with spin–orbit coupling), all on one structure. The junction's potential comes from a slab of 50 atoms, with about 15 Å or more of each crystal, k-points that span 38 Å or more, a Gaussian smearing of 0.1 eV and no search for lower electronic states. Each crystal's potential comes from a bulk run of its own. The plane waves fade out smoothly around 570 eV in r²SCAN, 510 eV in PBEsol, 570 eV in LAK and 510 eV in PBEsol+SOC. The conductance per area, G, is averaged over the electrons' energies at 300 K, with the atoms at rest, and is summed over 2,348 inequivalent k-points in r²SCAN, which the program refined. With G₁ and G₂ the perfect crystals' ballistic conductances, the specific resistance is 1/G − (1/G₁ + 1/G₂)/2, a formula that takes the arriving electrons' directions to be randomised. 1 fΩ m² is 10⁻¹⁵ Ω m². Those sizes and methods are of the cell with 6.3 guests per nm². The clean boundary has the same cutoffs, in its own repeat.", "structure_found_by": "The clean boundary is flat, ordered and at 0 K. 2,115 trials on interatomic potentials, ranked by the learned potential PET-MAD, proposed its forms. r²SCAN relaxed the best in a periodic bicrystal, whose boundaries are about 13 Å apart, and this is the lowest that ended soundly, or the simplest that ties with it. It was then set between two perfect crystals at r²SCAN's lattice, which were held at the offset of that bicrystal's grains, and r²SCAN relaxed the 19 Å between them again, in a slab with about 7 Å or more of each. At 1.26 guests per nm², a learned potential proposed the guest's sites, r²SCAN relaxed 9 of them, and the lowest sound one was taken. Each denser cell starts from that site in a smaller repeat, with no new search, so it needn't be the lowest form at its coverage, and whether it would form wasn't calculated. Every cell was relaxed as a bicrystal with guests at one of its two boundaries, whose grains could part and slide, and then between perfect crystals as the clean one was. The guests are an ordered array, and not a random one. The dilute guest had no moment over 0.1 μB, so no cell has spin.", "tests": "On 15 ordered grain boundaries in 11 conductors, 25 Å of each crystal in the slab changed the resistance by at most 0.5%. Relaxing a region about 10 Å thicker around each of those boundaries changed its resistance by at most 2%. As a second code, SIESTA with TBtrans repeated 200 of our smaller ordered boundaries in PBEsol, on the same structures and by the same formula. Of those, 95 had a guest, and 183 were drawn at random. It gave no result on 2 more. Our DFT code's whole resistance differed from SIESTA's by a median 1.3%, and by at most 20%. In seven null tests, in which the guest was the host's own atom in a shaken supercell, the resistance came within 1.5% of the clean boundary's, and our margin for a real change is twice that. Without the refined run, what the guests add in the main method moved by a median 0.2% of the clean boundary's resistance, and by at most 3%, in 51 cells of 19 cases. A null test at copper's coherent twin was then 3.6% off, so without that run the margin is 7% at a boundary that reflects under a tenth.", "lab_check": "We found no usable measurement of what a known amount of an impurity adds to a boundary's resistance. On elemental metals' clean boundaries this method missed its lab check, as in earlier studies, since real polycrystals resisted up to several times as much.", "the_dilute_site": {"about": "In r²SCAN, PBEsol and RPBE, on r²SCAN's structures, scaled to each method's lattice, at a fixed length and at 0 K. A negative energy favours the boundary over the guest's lowest site in the bulk. In 20 tests, twice the area moved such an energy by about 0.04 eV on average (3 to 6% of the mean size), and by 0.2 eV at most. The lab check above isn't of these energies.", "sort": "an added atom", "distance_from_the_boundary's_plane_A": 0.0, "segregation_energy_eV": {"r²SCAN": -2.91, "PBEsol": -2.78, "RPBE": -2.57}}, "by_coverage": [{"guests_per_nm2": 1.26, "guests'_spacing_along_their_rows_and_between_those_A": [9.4, 8.5], "doubts": ["Some of these results are doubtful; see the notes after them."], "results": {"r²SCAN": {"specific_resistance_fOhm_m2": 1.21, "conductance_per_fOhm_m2": 0.4239, "perfect_crystal's_ballistic_conductance_per_fOhm_m2": 0.871, "percent_of_channels_reflected": 51.3, "program's_estimate_of_the_k_sum's_error_in_the_conductance_percent": 0.8}, "PBEsol": {"specific_resistance_fOhm_m2": 1.13, "conductance_per_fOhm_m2": 0.4585, "perfect_crystal's_ballistic_conductance_per_fOhm_m2": 0.952, "percent_of_channels_reflected": 51.8, "program's_estimate_of_the_k_sum's_error_in_the_conductance_percent": 0.7}, "LAK": {"specific_resistance_fOhm_m2": 1.38, "conductance_per_fOhm_m2": 0.372, "perfect_crystal's_ballistic_conductance_per_fOhm_m2": 0.765, "percent_of_channels_reflected": 51.4, "program's_estimate_of_the_k_sum's_error_in_the_conductance_percent": 0.7}, "PBEsol+SOC": {"specific_resistance_fOhm_m2": 1.35, "conductance_per_fOhm_m2": 0.3868, "perfect_crystal's_ballistic_conductance_per_fOhm_m2": 0.806, "percent_of_channels_reflected": 52.0, "program's_estimate_of_the_k_sum's_error_in_the_conductance_percent": 0.7}}, "clean_boundary's_specific_resistance_fOhm_m2": {"r²SCAN": 1.13, "PBEsol": 1.03, "LAK": 1.28, "PBEsol+SOC": 1.24}, "added_resistance_fOhm_m2": {"r²SCAN": 0.08, "PBEsol": 0.1, "LAK": 0.1, "PBEsol+SOC": 0.1}, "added_as_percent_of_the_clean": {"r²SCAN": 7, "PBEsol": 10, "LAK": 7, "PBEsol+SOC": 8}, "agreement": "All 4 methods with a value have it raise the resistance, by 7% to 10%.", "in_r²SCAN": {"guest's_neighbours_within_1.25_times_its_shortest_bonds_A": {"W": [2.11, 2.11, 2.26, 2.26]}, "widening_over_the_clean_boundary_A": 0.05, "grains'_slide_from_the_start_A": 0.05, "largest_change_in_a_distance_under_3.5_A_from_the_start_A": 0.04, "guest's_Bader_charge_e": -0.83}, "notes_on_the_results": {"doubts": ["In r²SCAN and PBEsol and LAK and PBEsol+SOC this cell or the clean one lacks the second, refined self-consistent run, so their difference is less sure."]}}, {"guests_per_nm2": 3.15, "guests'_spacing_along_their_rows_and_between_those_A": [5.3, 6.0], "doubts": ["Some of these results are doubtful; see the notes after them."], "results": {"r²SCAN": {"specific_resistance_fOhm_m2": 1.44, "conductance_per_fOhm_m2": 0.3864, "perfect_crystal's_ballistic_conductance_per_fOhm_m2": 0.871, "percent_of_channels_reflected": 55.6, "program's_estimate_of_the_k_sum's_error_in_the_conductance_percent": 0.7}, "PBEsol": {"specific_resistance_fOhm_m2": 1.35, "conductance_per_fOhm_m2": 0.4163, "perfect_crystal's_ballistic_conductance_per_fOhm_m2": 0.952, "percent_of_channels_reflected": 56.3, "program's_estimate_of_the_k_sum's_error_in_the_conductance_percent": 0.8}, "LAK": {"specific_resistance_fOhm_m2": 1.61, "conductance_per_fOhm_m2": 0.3436, "perfect_crystal's_ballistic_conductance_per_fOhm_m2": 0.766, "percent_of_channels_reflected": 55.2, "program's_estimate_of_the_k_sum's_error_in_the_conductance_percent": 0.7}, "PBEsol+SOC": {"specific_resistance_fOhm_m2": 1.52, "conductance_per_fOhm_m2": 0.3627, "perfect_crystal's_ballistic_conductance_per_fOhm_m2": 0.807, "percent_of_channels_reflected": 55.0, "program's_estimate_of_the_k_sum's_error_in_the_conductance_percent": 0.8}}, "clean_boundary's_specific_resistance_fOhm_m2": {"r²SCAN": 1.13, "PBEsol": 1.03, "LAK": 1.28, "PBEsol+SOC": 1.24}, "added_resistance_fOhm_m2": {"r²SCAN": 0.31, "PBEsol": 0.32, "LAK": 0.32, "PBEsol+SOC": 0.28}, "added_as_percent_of_the_clean": {"r²SCAN": 27, "PBEsol": 31, "LAK": 25, "PBEsol+SOC": 22}, "agreement": "All 4 methods with a value have it raise the resistance, by 22% to 31%.", "in_r²SCAN": {"guest's_neighbours_within_1.25_times_its_shortest_bonds_A": {"W": [2.12, 2.12, 2.24, 2.35, 2.57]}, "widening_over_the_clean_boundary_A": 0.12, "grains'_slide_from_the_start_A": 0.07, "largest_change_in_a_distance_under_3.5_A_from_the_start_A": 0.18, "guest's_Bader_charge_e": -0.83}, "notes_on_the_results": {"doubts": ["In r²SCAN and PBEsol and LAK and PBEsol+SOC this cell or the clean one lacks the second, refined self-consistent run, so their difference is less sure."]}}, {"guests_per_nm2": 6.3, "guests'_spacing_along_their_rows_and_between_those_A": [3.2, 5.0], "doubts": ["Some of these results are doubtful; see the notes after them."], "results": {"r²SCAN": {"specific_resistance_fOhm_m2": 1.76, "conductance_per_fOhm_m2": 0.3444, "perfect_crystal's_ballistic_conductance_per_fOhm_m2": 0.87, "percent_of_channels_reflected": 60.4, "program's_estimate_of_the_k_sum's_error_in_the_conductance_percent": 0.7}, "PBEsol": {"specific_resistance_fOhm_m2": 1.55, "conductance_per_fOhm_m2": 0.3838, "perfect_crystal's_ballistic_conductance_per_fOhm_m2": 0.95, "percent_of_channels_reflected": 59.6, "program's_estimate_of_the_k_sum's_error_in_the_conductance_percent": 0.6}, "LAK": {"specific_resistance_fOhm_m2": 1.92, "conductance_per_fOhm_m2": 0.3104, "perfect_crystal's_ballistic_conductance_per_fOhm_m2": 0.767, "percent_of_channels_reflected": 59.5, "program's_estimate_of_the_k_sum's_error_in_the_conductance_percent": 0.6}, "PBEsol+SOC": {"specific_resistance_fOhm_m2": 1.68, "conductance_per_fOhm_m2": 0.3421, "perfect_crystal's_ballistic_conductance_per_fOhm_m2": 0.806, "percent_of_channels_reflected": 57.5, "program's_estimate_of_the_k_sum's_error_in_the_conductance_percent": 0.7}}, "clean_boundary's_specific_resistance_fOhm_m2": {"r²SCAN": 1.13, "PBEsol": 1.03, "LAK": 1.28, "PBEsol+SOC": 1.24}, "added_resistance_fOhm_m2": {"r²SCAN": 0.62, "PBEsol": 0.52, "LAK": 0.63, "PBEsol+SOC": 0.44}, "added_as_percent_of_the_clean": {"r²SCAN": 55, "PBEsol": 51, "LAK": 49, "PBEsol+SOC": 36}, "agreement": "All 4 methods with a value have it raise the resistance, by 36% to 55%.", "in_r²SCAN": {"guest's_neighbours_within_1.25_times_its_shortest_bonds_A": {"W": [2.23, 2.23, 2.34, 2.34]}, "widening_over_the_clean_boundary_A": 0.38, "grains'_slide_from_the_start_A": 0.6, "largest_change_in_a_distance_under_3.5_A_from_the_start_A": 0.83, "guest's_Bader_charge_e": -0.83}, "notes_on_the_results": {"doubts": ["From its start at the searched site the grains slid by 0.6 Å, and neighbours' distances changed by up to 0.8 Å. So the boundary has changed its form, and the added resistance includes that.", "In r²SCAN and PBEsol and LAK and PBEsol+SOC this cell or the clean one lacks the second, refined self-consistent run, so their difference is less sure."]}}], "the_boundary": {"about": "In r²SCAN, for the clean boundary in the periodic bicrystal. A bond joins atoms within 3.83 Å. An atom is disturbed if its neighbours lie, as a root mean square, over a tenth of the shortest bond from their places in either grain.", "lattice_constants_A": [3.169, 3.169, 3.169], "energy_J_m2": 2.387, "excess_volume_A3_per_A2": 0.31, "repeat's_area_A2": 15.9, "the_boundary's_plane_is": "no mirror or glide plane", "disturbed_atoms_per_nm2": 31.5, "net_bonds_missing_per_nm2": 12.6, "shortest_distances_A": {"bicrystal": {"W–W": 2.57}, "bulk": {"W–W": 2.74}}}, "structure_at_6.3_guests_per_nm2": {"guest's_place_among_the_atoms_between_counted_from_0": 9, "repeat_in_the_plane_A": [[3.169, 0.0, 0.0], [1.5845, 5.0106, 0.0]], "lower_crystal": {"fills_the_heights_below_A": 3.667, "vectors_A": [[3.169, 0.0, 0.0], [-1.5845, 5.0106, 0.0], [-1.5845, 2.0042, 1.0021]], "atoms_A": [["W", 3.472, 3.517, 7.174]]}, "atoms_between_A": [["W", 3.472, 2.513, 4.166], ["W", 1.888, 4.514, 5.171], ["W", 1.888, 1.511, 6.171], ["W", 3.472, 3.518, 7.178], ["W", 0.303, 0.506, 8.172], ["W", 1.887, 2.491, 9.169], ["W", 3.471, 4.526, 10.184], ["W", 3.471, 1.478, 11.202], ["W", 1.886, 3.556, 12.05], ["F", 3.465, 1.636, 13.534], ["W", 1.88, 0.07, 13.535], ["W", 1.875, 3.554, 15.02], ["W", 3.459, 1.477, 15.869], ["W", 3.459, 4.524, 16.887], ["W", 1.874, 2.489, 17.902], ["W", 0.289, 0.505, 18.898], ["W", 3.458, 3.516, 19.892], ["W", 1.873, 1.51, 20.899], ["W", 1.873, 4.513, 21.899], ["W", 3.458, 2.512, 22.904]], "upper_crystal": {"fills_the_heights_above_A": 23.403, "vectors_A": [[-3.169, 0.0, 0.0], [1.5845, -5.0106, 0.0], [1.5845, -2.0042, 1.0021]], "atoms_A": [["W", 3.458, 3.515, 19.896]]}}, "run_times": ["r²SCAN relaxation between two leads, in our DFT code, 2 runs (33 to 34 atoms): 33 to 121 s each on 16 vCPUs (AMD EPYC, AMD EPYC 9755).", "r²SCAN relaxation of a bicrystal and its third vector, in our DFT code, 2 runs (130 to 131 atoms): 12 to 20 s each on one H100.", "r²SCAN relaxation between two leads, in our DFT code, 2 runs (67 to 166 atoms): 13 to 28 s each on one H100.", "r²SCAN transmission in our DFT code, 2 runs (99 to 246 atoms): 140 to 525 s each on one H100.", "PBEsol transmission in our DFT code, 2 runs (99 to 246 atoms): 123 to 664 s each on one H100.", "LAK transmission in our DFT code, 2 runs (99 to 246 atoms): 168 to 518 s each on one H100.", "transmission in our DFT code, with no result as it ran out of memory: 193 s on one H100.", "PBEsol+SOC transmission in our DFT code, in which at least one calculation stopped for want of memory: 349 s on 32 vCPUs (AMD EPYC).", "PBEsol+SOC transmission in our DFT code, 4 runs (49 to 246 atoms): 240 to 8,010 s each on one H100.", "r²SCAN transmission in our DFT code, 2 runs (49 to 50 atoms): 1,794 to 3,295 s each on 16 vCPUs (Intel Xeon, Intel Xeon 6975P-C).", "PBEsol transmission in our DFT code, 2 runs (49 to 50 atoms): 1,680 to 2,419 s each on 16 vCPUs (AMD EPYC 9755, Intel Xeon).", "LAK transmission in our DFT code, 2 runs (49 to 50 atoms): 2,109 to 2,286 s each on 16 vCPUs (AMD EPYC 9755, Intel Xeon 6975P-C).", "r²SCAN relaxation of a bicrystal and its third vector, in our DFT code, 4 runs (26 to 53 atoms): 99 to 145 s each on 16 vCPUs (AMD EPYC, AMD EPYC 9755, Intel Xeon)."]}